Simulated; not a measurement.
{"formula": "Ga2AsP", "space_group": "R3m", "property": "point defect", "of": {"defect": "P on As's site"}, "method": {"name": "r²SCAN supercell at one k-point, searched from several starting structures in PBEsol, corrected for its size, and set against HSE06's band edges", "program": "VASP 6.6.1, with our DFT code for the band edges and the permittivity, and pydefect 0.10.1 for the correction", "known_error": "This sort of defect wasn't checked systematically, but donors' levels deeper than 0.1 eV were 0.4 eV from measured ones on average, and anion vacancies' 0.6 eV; formation energies were 0.5 eV off for Schottky and Frenkel pairs, nearly all in halides, and a like calculation of neutral oxygen vacancies was 0.8 eV off."}, "notes": ["Charges from +2 to −2 were calculated, in a supercell of 48 atoms whose images lie 10.4 Å apart. There, at one mean-value k-point, away from Γ, VASP relaxed 14 defect structures with PBEsol, and then, with r²SCAN, the best at each charge that the defect held. A relaxation stops, often at its first step in the second functional, once it is predicted to gain under 4 meV more in the first or 8 meV in the second, and that gain is counted. One that runs out of steps may have up to 50 meV left. The size correction (after Kumagai and Oba) uses a static permittivity of 12.3 to 12.4 by axis.", "An electron that might trap itself beside it wasn't sought. Only the nearest neighbours are listed, so longer bonds may be left out.", "The remaining notes are on the crystal's structure and ground state.", "The gap in r²SCAN is typically 20 to 30% too narrow, by our tests."], "caution": "Some of these results are doubtful; see the notes after them.", "values": {"host_band_gap_eV": 1.85, "stable_charges": [0], "transition_levels": [], "formation_energy_with_fermi_level_at_valence_band_top_eV": {"0": 0.12}, "formation_energy_with_fermi_level_in_mid_gap_eV": 0.12, "growth_for_these_energies": {"favours_the_defect": "most", "chemical_potentials_from_elements_at_0_K_eV": {"P": -0.14, "As": 0.0}, "in_equilibrium_with": ["the phases into which the crystal would decompose, in its place", "solid GaP from the Materials Project"]}}, "structure": {"cell": {"a": 3.93, "c": 19.261}, "sites": [["Ga", "3a", 0, 0, 0], ["Ga", "3a", 0, 0, 0.4952], ["As", "3a", 0, 0, 0.6224], ["P", "3a", 0, 0, 0.1226]], "relaxed_in": "r²SCAN", "starting_structure": "a calculated one from the Materials Project"}, "ground_state": {"method": "r²SCAN", "program": "our DFT code", "energy_above_hull_meV_per_atom": 10, "magnetic_order": "none"}, "notes_on_the_results": {"notes": ["Aligned by the mean electrostatic potential, HSE06's valence-band top lies 0.20 eV below r²SCAN's, and its conduction-band bottom 0.21 eV above r²SCAN's, whose gap is 1.45 eV with the supercell's settings. Unless it is said below, a deep level stays put while those edges move, so its depth changes by that edge's shift.", "The defect is neutral at every Fermi level, with no level in the gap.", "At a charge of 0, it has 4 Ga at 2.36 to 2.39 Å, where As had 4 Ga at 2.42 to 2.45 Å.", "These energies put the crystal 10 meV per atom above its competing phases of other formulas, which is within the functional's error, so it is taken as level with them, which narrows the chemical potentials' range or fixes them.", "With the Fermi level at the valence-band top, the formation energy is 2.60 eV at a charge of +2. By these runs that charge is never stable, and in a larger cell the defect may not keep it.", "The remaining notes are on the crystal's structure and ground state.", "Another structure of this formula, one from Alexandria in space group I-42d, lies 6 meV per atom below the crystal."]}, "run_times": {"this_property": ["Our DFT code, r²SCAN single point (4 atoms, 108 k-points): 2 s on 4 vCPUs (AMD EPYC 9R45).", "Our DFT code, HSE06 single point with band energies (4 atoms, 196 k-points, bands at 1 k-point): 16 s on 16 vCPUs (AMD EPYC).", "Our DFT code, r²SCAN single point with band energies (4 atoms, 256 k-points, bands at 4 k-points): 5 s on 4 vCPUs (Intel Xeon 6975P-C).", "Our DFT code, r²SCAN DFPT Γ-point phonons, permittivity and Born charges with their ground state (4 atoms, 256 k-points, 864-point k-mesh for the density and further k-points of its own for the field's response): 1.8 min on 4 vCPUs (AMD EPYC).", "pydefect, finite-size charge corrections, 14 runs: 2 to 3 s each on 4 vCPUs, summing to 35 s.", "Its runs, timed or not, include those on the perfect crystal, and any on an element, but not those behind its hull of competing phases."]}}